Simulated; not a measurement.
{"formula": "MoO2", "space_group": "P2_1/c", "property": "magnetic ground state among collinear orders", "method": {"name": "r²SCAN", "program": "dft", "known_error": "On oxides and halides that come out as metals without a U in our tests, it told rightly whether a magnet has a net moment or is an antiferromagnet in 25 of 44, and gave moments to 32 of 38 that have no magnetic order."}, "structure": {"cell": {"a": 5.536, "b": 4.873, "c": 5.636, "beta": 120.22}, "sites": [["Mo", "4e", 0.2297, 0.008, 0.213], ["O", "4e", 0.1123, 0.7177, 0.3771], ["O", "4e", 0.39, 0.1969, 0.5922]], "relaxed_in": "r²SCAN", "starting_structure": "a calculated one from the Materials Project"}, "values": {"magnetic_order": "none", "kind_of_order_is_decided_in_this_method": true, "net_moment_μB_per_formula_unit": 0.0}, "measured": ["Measurements find no magnetic order, from the magnetic susceptibility, on a powder (Katayama et al., arXiv:2008.04457, 2020)."], "ground_state": {"method": "r²SCAN", "program": "dft", "energy_above_hull_meV_per_atom": 0}, "notes_on_the_results": {"notes": ["No lower state came from starting with parallel or opposed spins."]}}